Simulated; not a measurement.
{"material": "amorphous SiO₂/largely crystalline HfO₂ with an oxide layer of Sr, at 3.6×10¹⁴ cations/cm²", "family": "thinner and thicker dipole layers between amorphous silica and largely crystalline hafnia", "design": {"dopant": "Sr", "codopant": null, "share": 50, "cations": 4}, "added_cations_1e14_per_cm2": {"Sr": 3.63}, "method": "Learned potentials made this structure. NEP89 quenched the two films, and PET-MAD relaxed them, and then, with every mass set to 25 u, melted the middle of the stack at 5000 K, held it at 3200 K for 4.5 ps, cooled it to 1400 K in 9 ps and then to 100 K, and relaxed it. r²SCAN at 500 eV (PAW, Γ point, dipole correction) then relaxed it for up to 12 steps, towards 0.12 eV/Å. Atoms tagged 0 stayed where the potentials put them, and those tagged 2 moved as one body. The undoped stacks' and crystalline oxides' values were calculated beforehand in the DFT code, with the same PAW files. A threshold shift is the vacuum step of a blank, which is the same stack with a layer of HfO₂, less this stack's. The blank's layer has as many cations as this one. What HSE06 adds to the blank is taken from a blank with eight. No cell was tested for whether bonds still join the silica to the hafnia.", "check_against_measurements": "At this dose the method failed its check. With La, Al and Y, mean shifts from the blank were 0.165 V off, where predicting no shift gives 0.166, though the three came out in the measured order. From the stack with no layer, which wasn't the check's zero, they were 0.05 V off. The measured values were interpolated or scaled from other doses, and the other elements and quantities are unchecked at this one. Measured with Sr alone, in other stacks: the most negative of five caps of unknown dose (Kirsch et al., Applied Physics Letters, 2008), whose shifts were 0.25 to 0.6 V in size (Sivasubramani et al., VLSI Symposium 2007).", "limits": "There is no silicon channel, gate metal or fixed charge, and the layer was put at the interface by hand. The potentials have no explicit long-range electrostatics. PET-MAD's energies favour large dipoles more than r²SCAN's do, so it probably exaggerates differences between layers. The slab's free faces can set its gap. The melt's height is fixed by an assumed volume for each oxide, which the added thickness mostly repeats.", "note": "This is one small glass. Its step scatters from glass to glass by 0.6 to 1.2 V, depending on the layer, so only the mean of many is a prediction. A state's shares are as the DFT code divides it among the atoms, and another division would give other shares.", "zero_of_the_shifts": "The blank only adds HfO₂ to HfO₂, which should shift nothing, yet its vacuum step lies 0.21 ± 0.05 V from that of the stack with no layer, for an unknown cause. So the zero of these shifts is unsure by about that much, and those from the blank were mostly more negative than the measured ones.", "threshold_shift_of_all_cells_V": {"mean": -0.639, "standard_error": 0.076, "cells": 128, "mean_from_the_stack_with_no_layer": -0.425}, "r2SCAN": {"vacuum_step_hafnia_less_silica_eV": 0.88, "slab_gap_eV": 3.376, "highest_filled_state_shares": {"O": 0.96, "Si": 0.0, "Hf": 0.04, "Sr": 0.0}, "lowest_empty_state_shares": {"O": 0.69, "Si": 0.29, "Hf": 0.0, "Sr": 0.01}, "threshold_shift_V": -2.749, "largest_force_left_eV_per_angstrom": 0.07, "dopants": {"Sr": {"effective_coordination_number": 5.54, "oxygen_bond_angstrom": 2.528, "share_of_its_oxygens_on_Si": 0.5, "share_of_its_oxygens_on_Hf": 0.75}}, "Si_O_Si_bridges": 44, "oxygens_on_one_Si": 8, "O_O_bonds": 0}, "structure_from_the_learned_potentials": {"cell_angstrom": [10.5, 10.5, 28.0], "elements": "O O O O Si O O Si Si Si O O Si O O O O Si Si O O O O O Si Si O Si O O O O O Si Si Si O Si Si Si Si O O O O O O Si O O O O O O O O O O Si Si Si O O Si O O Si O O O Si O O O Hf O O Hf O O O Hf O O Hf O Hf Hf O O O O Hf Hf Hf O O O Hf Hf O O O O O O O Hf Hf Hf Hf O O Hf Hf O O O O Hf O O Hf Hf O Hf O Hf O O O Hf O O O O O O Hf O O O O O O Sr O O Sr Sr Sr O", "tags": "01001011111001110110111010011010100000000111001001101010000100000110111021211212122221222112111221122222221111111222111112112112121212122222121111111111", "positions_angstrom": [[6.782, 2.084, 7.49], [0.514, 3.917, 17.012], [2.41, 1.189, 8.287], [6.141, 0.869, 5.25], [2.334, 4.554, 13.73], [6.708, 7.78, 6.519], [3.714, 4.514, 12.769], [10.449, 2.05, 10.86], [9.504, 4.823, 9.507], [6.593, 10.086, 13.639], [1.811, 3.02, 13.516], [4.824, 8.987, 5.371], [7.979, 6.825, 6.937], [4.99, 2.307, 12.03], [5.15, 5.975, 9.646], [10.195, 3.6, 10.33], [10.348, 5.186, 8.172], [2.42, 0.475, 9.739], [8.65, 7.446, 9.911], [9.706, 1.882, 7.893], [1.396, 1.413, 10.588], [8.161, 9.776, 13.183], [6.078, 8.731, 14.395], [5.014, 4.557, 7.687], [5.178, 0.903, 11.191], [10.426, 5.354, 6.557], [1.465, 5.712, 6.105], [0.526, 2.099, 13.84], [2.047, 9.427, 9.382], [2.702, 5.34, 8.382], [9.677, 6.213, 10.364], [10.083, 3.88, 6.0], [10.168, 2.138, 12.424], [9.359, 0.531, 8.727], [7.016, 2.098, 5.877], [4.957, 0.007, 5.978], [5.346, 5.989, 5.429], [6.513, 0.741, 8.347], [1.21, 9.049, 8.01], [5.143, 7.518, 6.038], [9.977, 2.309, 6.346], [9.064, 8.652, 10.902], [1.216, 5.662, 13.451], [7.847, 4.628, 9.626], [9.336, 6.486, 6.061], [7.905, 10.429, 8.366], [3.756, 0.429, 10.609], [2.366, 6.455, 7.256], [0.948, 1.643, 6.011], [5.764, 10.347, 12.242], [6.11, 1.121, 9.873], [7.331, 5.355, 7.126], [8.105, 7.12, 12.968], [8.602, 1.874, 5.537], [3.913, 3.788, 10.161], [1.222, 7.476, 7.801], [6.362, 3.542, 5.477], [3.753, 7.246, 6.902], [2.174, 0.802, 6.691], [6.588, 5.526, 10.282], [5.979, 4.816, 6.407], [10.334, 9.829, 8.286], [5.356, 10.391, 7.576], [4.13, 4.898, 9.004], [1.809, 9.721, 6.663], [9.903, 2.881, 14.714], [4.63, 3.83, 11.631], [3.577, 0.885, 5.871], [9.365, 1.028, 10.248], [6.084, 4.624, 11.56], [8.926, 8.477, 12.565], [8.545, 7.534, 8.256], [7.642, 5.631, 20.923], [2.868, 4.679, 15.24], [2.39, 6.75, 21.22], [5.064, 8.828, 17.202], [0.805, 6.603, 16.924], [9.392, 1.499, 21.221], [9.428, 1.957, 19.073], [7.64, 8.158, 20.731], [5.281, 6.347, 14.772], [4.14, 4.167, 22.32], [4.132, 2.91, 20.737], [5.89, 8.123, 22.683], [2.39, 1.502, 21.221], [6.061, 4.34, 18.586], [5.892, 6.749, 21.215], [4.14, 9.416, 22.318], [2.393, 5.316, 22.75], [0.812, 0.644, 14.415], [0.823, 1.081, 17.081], [0.637, 8.157, 20.734], [7.55, 6.345, 18.444], [2.229, 5.251, 17.072], [4.352, 3.17, 18.671], [5.894, 5.315, 22.743], [0.638, 2.908, 20.739], [2.363, 8.018, 14.994], [7.585, 2.91, 18.62], [5.891, 1.5, 21.22], [9.391, 2.872, 22.691], [2.388, 8.124, 22.689], [5.89, 0.064, 22.746], [2.392, 0.066, 22.747], [4.14, 0.385, 20.928], [7.64, 2.907, 20.736], [5.924, 1.703, 19.012], [7.208, 6.656, 14.775], [9.126, 4.154, 16.096], [0.674, 7.935, 18.396], [4.024, 7.896, 18.57], [2.558, 4.138, 18.624], [8.56, 4.657, 18.004], [0.64, 9.412, 22.318], [7.641, 9.412, 22.316], [9.391, 0.062, 22.748], [6.692, 0.817, 14.643], [7.484, 7.106, 16.68], [5.767, 6.968, 19.138], [0.877, 2.494, 18.482], [9.354, 7.111, 19.036], [7.641, 0.382, 20.929], [0.507, 7.362, 14.902], [4.325, 8.07, 15.474], [9.39, 8.121, 22.686], [1.786, 10.143, 16.088], [3.756, 6.64, 16.999], [7.642, 4.166, 22.316], [7.927, 2.482, 16.69], [9.39, 5.315, 22.745], [2.276, 9.144, 17.911], [0.641, 4.164, 22.323], [2.568, 1.667, 19.145], [5.89, 2.875, 22.688], [4.344, 2.696, 16.805], [0.641, 0.381, 20.928], [0.643, 5.63, 20.929], [2.389, 2.874, 22.693], [9.393, 6.748, 21.216], [4.132, 8.159, 20.734], [2.242, 6.843, 19.098], [4.14, 5.633, 20.928], [0.059, 8.914, 16.284], [7.492, 4.653, 14.76], [3.651, 10.153, 15.462], [9.427, 4.904, 12.841], [9.541, 5.947, 15.09], [10.341, 8.347, 13.297], [5.268, 3.794, 14.963], [9.063, 0.547, 15.655], [5.45, 0.618, 16.722], [7.198, 6.992, 10.461]]}, "structure_after_r2SCAN": {"cell_angstrom": [10.5, 10.5, 28.0], "elements": "O O O O Si O O Si Si Si O O Si O O O O Si Si O O O O O Si Si O Si O O O O O Si Si Si O Si Si Si Si O O O O O O Si O O O O O O O O O O Si Si Si O O Si O O Si O O O Si O O O Hf O O Hf O O O Hf O O Hf O Hf Hf O O O O Hf Hf Hf O O O Hf Hf O O O O O O O Hf Hf Hf Hf O O Hf Hf O O O O Hf O O Hf Hf O Hf O Hf O O O Hf O O O O O O Hf O O O O O O Sr O O Sr Sr Sr O", "tags": "01001011111001110110111010011010100000000111001001101010000100000110111021211212122221222112111221122222221111111222111112112112121212122222121111111111", "positions_angstrom": [[6.782, 2.084, 7.49], [0.817, 4.202, 16.997], [2.41, 1.189, 8.287], [6.141, 0.869, 5.25], [2.57, 4.796, 13.691], [6.708, 7.78, 6.519], [3.952, 4.704, 12.75], [10.485, 2.052, 10.874], [9.535, 4.815, 9.519], [6.869, 10.28, 13.581], [1.935, 3.339, 13.272], [4.824, 8.987, 5.371], [7.979, 6.825, 6.937], [4.985, 2.332, 12.007], [5.194, 5.97, 9.612], [10.247, 3.596, 10.313], [10.348, 5.186, 8.172], [2.452, 0.461, 9.746], [8.703, 7.448, 9.912], [9.706, 1.882, 7.893], [1.421, 1.392, 10.579], [8.376, 9.966, 12.981], [6.43, 8.947, 14.416], [5.014, 4.557, 7.687], [5.209, 0.923, 11.203], [10.426, 5.354, 6.557], [1.465, 5.712, 6.105], [0.765, 2.338, 13.77], [2.075, 9.42, 9.358], [2.702, 5.34, 8.382], [9.727, 6.209, 10.361], [10.083, 3.88, 6.0], [10.281, 2.182, 12.442], [9.359, 0.531, 8.727], [7.016, 2.098, 5.877], [4.957, 0.007, 5.978], [5.346, 5.989, 5.429], [6.513, 0.741, 8.347], [1.21, 9.049, 8.01], [5.143, 7.518, 6.038], [9.977, 2.309, 6.346], [9.202, 8.69, 10.796], [1.526, 5.973, 13.432], [7.891, 4.656, 9.564], [9.336, 6.486, 6.061], [7.905, 10.429, 8.366], [3.798, 0.403, 10.608], [2.366, 6.455, 7.256], [0.948, 1.643, 6.011], [5.882, 10.435, 12.258], [6.109, 1.147, 9.856], [7.331, 5.355, 7.126], [8.358, 7.29, 12.925], [8.602, 1.874, 5.537], [3.923, 3.814, 10.172], [1.222, 7.476, 7.801], [6.362, 3.542, 5.477], [3.753, 7.246, 6.902], [2.174, 0.802, 6.691], [6.642, 5.538, 10.251], [5.979, 4.816, 6.407], [10.334, 9.829, 8.286], [5.356, 10.391, 7.576], [4.13, 4.898, 9.004], [1.809, 9.721, 6.663], [10.219, 3.174, 14.68], [4.71, 3.864, 11.613], [3.577, 0.885, 5.871], [9.384, 1.053, 10.245], [6.184, 4.583, 11.485], [9.156, 8.638, 12.478], [8.545, 7.534, 8.256], [7.99, 5.937, 20.901], [3.109, 4.812, 15.202], [2.738, 7.056, 21.198], [5.38, 9.083, 17.177], [1.14, 6.924, 16.877], [9.74, 1.804, 21.199], [9.774, 2.226, 19.042], [7.988, 8.463, 20.709], [5.574, 6.575, 14.746], [4.488, 4.472, 22.298], [4.48, 3.215, 20.715], [6.238, 8.428, 22.661], [2.738, 1.807, 21.199], [6.397, 4.604, 18.546], [6.24, 7.054, 21.193], [4.487, 9.721, 22.296], [2.741, 5.622, 22.728], [1.172, 0.935, 14.38], [1.164, 1.36, 17.046], [0.985, 8.462, 20.712], [7.884, 6.586, 18.453], [2.518, 5.517, 17.018], [4.688, 3.413, 18.638], [6.241, 5.62, 22.722], [0.986, 3.213, 20.717], [2.662, 8.306, 14.933], [7.926, 3.169, 18.607], [6.239, 1.805, 21.198], [9.739, 3.177, 22.67], [2.736, 8.429, 22.667], [6.238, 0.369, 22.724], [2.739, 0.371, 22.726], [4.488, 0.69, 20.906], [7.988, 3.212, 20.714], [6.269, 1.97, 18.987], [7.495, 6.888, 14.77], [9.44, 4.429, 16.097], [1.019, 8.195, 18.415], [4.368, 8.141, 18.544], [2.911, 4.417, 18.553], [8.903, 4.91, 17.998], [0.988, 9.718, 22.297], [7.989, 9.717, 22.295], [9.739, 0.367, 22.726], [7.027, 1.039, 14.539], [7.79, 7.31, 16.674], [6.103, 7.245, 19.108], [1.22, 2.767, 18.454], [9.697, 7.376, 19.006], [7.989, 0.688, 20.908], [0.789, 7.675, 14.863], [4.623, 8.322, 15.452], [9.738, 8.426, 22.664], [2.125, 10.405, 16.055], [4.052, 6.906, 16.942], [7.99, 4.471, 22.294], [8.264, 2.744, 16.666], [9.737, 5.62, 22.724], [2.587, 9.401, 17.85], [0.989, 4.469, 22.301], [2.92, 1.956, 19.108], [6.237, 3.18, 22.666], [4.701, 2.92, 16.771], [0.989, 0.686, 20.906], [0.99, 5.935, 20.908], [2.737, 3.179, 22.671], [9.74, 7.054, 21.195], [4.48, 8.465, 20.712], [2.576, 7.114, 19.074], [4.488, 5.939, 20.907], [0.341, 9.245, 16.145], [7.81, 4.894, 14.722], [3.997, 10.404, 15.426], [9.752, 5.135, 12.87], [9.856, 6.221, 15.074], [10.589, 8.566, 13.178], [5.561, 4.063, 14.938], [9.413, 0.836, 15.658], [5.83, 0.859, 16.678], [7.252, 7.001, 10.475]]}, "run_times": ["melt and quench of 2 cells with the learned potential PET-MAD, 64 runs (152 atoms): 2,214 to 6,472 s each on 4 vCPUs (AMD EPYC, Intel Xeon).", "r²SCAN relaxation, 128 runs (152 atoms): 79 to 532 s each on 16 vCPUs (AMD EPYC, Intel Xeon).", "HSE06 single point, 4 runs (152 atoms): 392 to 471 s each on 16 vCPUs (AMD EPYC)."]}